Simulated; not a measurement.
{"formula": "InTe", "space_group": "R-3m", "property": "point defect", "of": {"defect": "In vacancy"}, "method": {"name": "HSE06 supercell at one k-point, with the atoms held where r²SCAN+rVV10 left them after a search in PBEsol, and corrected for its size", "program": "VASP 6.6.1, with our DFT code for the band gap and the permittivities, and pydefect 0.10.1 for the correction"}, "notes": ["Charges from +3 to −3 were calculated, in a supercell of 48 atoms whose images lie 12.7 Å apart. There, at one mean-value k-point, away from Γ, VASP relaxed 21 defect structures with PBEsol, and then, with r²SCAN+rVV10, the best at each charge that the defect held. A relaxation stops, often at its first step in the second functional, once it is predicted to gain under 4 meV more in the first or 8 meV in the second, and that gain is counted. One that runs out of steps may have up to 50 meV left. The size correction (after Kumagai and Oba) uses a static permittivity of 8.7 to 11.7 by axis.", "Only the nearest neighbours are listed, so longer bonds may be left out.", "A shallow level's depth isn't the hybrid's own, since the model takes its mass and permittivity from the study in r²SCAN.", "The remaining notes are on the crystal's structure and ground state.", "Without spin–orbit coupling, a narrow gap in r²SCAN+rVV10 of a compound of Sb, Te, Hg or Tl can be too wide as well as too narrow."], "caution": "Some of these results are doubtful; see the notes after them.", "structure": {"cell": {"a": 4.317, "c": 26.71}, "sites": [["In", "6c", 0, 0, 0.052], ["Te", "6c", 0, 0, 0.2298]], "relaxed_in": "r²SCAN+rVV10", "starting_structure": "a calculated one from the Alexandria database"}, "values": {"host_band_gap_eV": 0.96, "stable_charges": [0, -1], "further_charges_may_be_stable": true, "transition_levels": [{"charges": "0/-1", "above_valence_band_eV": 0.03, "below_conduction_band_eV": 0.93, "kind": "shallow acceptor"}]}, "ground_state": {"method": "r²SCAN+rVV10", "program": "our DFT code", "energy_above_hull_meV_per_atom": 0, "magnetic_order": "none"}, "notes_on_the_results": {"notes": ["VASP then ran HSE06 on four of the defect's structures and on the perfect cell, with the atoms held. Those are the states that were stable in r²SCAN or might become so, and the hybrid hasn't tested any other charge. The valence-band top is the perfect cell's highest level, moved by r²SCAN's step from its k-point to the true top, and the gap of 1.0 eV is HSE06's by our DFT code. These values leave out spin–orbit coupling, which narrows the ground state's gap by 0.10 eV.", "As the Fermi level rises through the gap, the defect's charge goes from 0 to −1. (0/−1) is shallow: no deeper state of its hole was found, and a hydrogen-like model with a calculated band mass of 0.23 free-electron masses binds it by roughly 0.028 eV. No positive state was found to be stable in the gap.", "Counting from the valence-band top, the study from r²SCAN+rVV10's energies, in the same gap, has (0/−1) shallow, about 0.028 eV from the valence-band top by a hydrogen-like model.", "At a charge of −1, one In atom nearby moves 1.4 Å, to lie between two empty sites, and then has 6 Te at 3.12 to 3.15 Å.", "In HSE06 some of the charge is in a band at a charge of 0, so that state is left out.", "These further numbers aren't settled. A state at a charge of 0 isn't counted, since some of the charge is in a band. If it is counted, then by HSE06's own states, at 0, −1, −2 and −3, (0/−1) lies 0.13 eV inside the valence band. The energy of so spread a hole depends on the cell. At its one k-point, the perfect crystal's highest filled level lies 0.18 eV below the valence-band top, and the hole gains up to 0.08 eV by exchange with itself.", "The study in r²SCAN has these doubts, which the hybrid hasn't tested. Two or more of the vacancy's holes can bond the anions around it in many ways, and the search began from few of those. In our tests on cations' vacancies a wider one lowered some states by over 1 eV, and changed the stable charges of 25 of 38, mostly by adding a positive one low in the gap. So at the charges that hold that many holes the energy may be too high, and a stable charge or a level may be missing or wrong."], "on_the_method": {"known_error": "This sort of defect wasn't checked systematically, but donors' levels deeper than 0.1 eV were 0.3 eV from measured ones on average, and anion vacancies' 0.5 eV."}}, "run_times": {"this_property": ["Our DFT code, r²SCAN single point, 2 runs (4 atoms): 5 s (81 k-points) and 7 s (338 k-points) on 4 vCPUs (AMD EPYC).", "Our DFT code, r²SCAN single point with band energies, 2 runs (4 atoms, 196 k-points): 7 s (bands at 9 k-points) and 9 s (bands at 88 k-points) on 4 vCPUs (AMD EPYC).", "Our DFT code, HSE06 single point with band energies (4 atoms, 100 k-points, bands at 2 k-points): 6.8 min on 16 vCPUs (AMD EPYC).", "Our DFT code, r²SCAN single point with band energies (4 atoms, 196 k-points, bands at 4 k-points): 7 s on 4 vCPUs (AMD EPYC).", "Our DFT code, r²SCAN DFPT Γ-point phonons, permittivity and Born charges with their ground state (4 atoms, 338 k-points, further k-points of its own for the field's response): 43 s on 16 vCPUs (AMD EPYC).", "pydefect, finite-size charge corrections, 26 runs: 2 to 4 s each on 4 vCPUs, summing to 73 s.", "Its runs, timed or not, include those on the perfect crystal, and the semilocal search for the defect's structures."]}}